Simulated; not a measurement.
{"step": "Ru(CO)5* → Ru(CO)4* + CO*", "covered_by": "H*, 16 in the cell, or 10.1 a nm²", "face": "Ru(0001)", "about": "Part of a network of reactions for the thermal atomic layer deposition of Ru on itself. The slab was cut from the crystal at rev-vdW-DF2's lattice (a = 2.711, c = 4.276 Å), and is 6.4 Å thick, with its lowest 50% of atoms held. In rev-vdW-DF2's tests of this slab with Cl, CO and an adatom, a finer k-mesh than the energies' moved an energy of adsorption by up to 0.01 eV (0.5%), a wider cell (where the site was the same) by 0.01 eV (0.6%), and more held layers by 0.07 eV (3.3%), where the percentages are of those energies' mean size.", "method": "Plane-wave PAW DFT in our DFT code. rev-vdW-DF2 made the structures and vibrations, from starts that learned potentials proposed, and r²SCAN+rVV10, optB88-vdW and RPBE are single points on those structures. optB88-vdW is close kin to rev-vdW-DF2, so their agreement shows little. RPBE has no dispersion, so it binds large fragments too weakly, to the slab and to each other. A star marks what is adsorbed. Energies are electronic, with no zero-point energy unless they say so. PET-MAD ran with D3 dispersion. The slab is Ru100, with its lowest 50 atoms held, in a cell of 1.59 nm² by 25 Å, with a dipole correction. Its k-mesh is 2×2 shifted for structures and 3×3 shifted for energies, which are extrapolated from a Gaussian smearing of 0.2 eV. Each energy had a search for lower electronic states. rev-vdW-DF2's also tested for a magnet, and the other methods have spin only where it found one. In a bond or a structure the slab's atoms are marked (s) and the layer's (l), and z is from the slab's highest atom under the layer alone. Atoms count as bonded within 1.22 times the sum of their covalent radii plus 0.1 Å, and hollows of different stacking aren't told apart. Wavenumbers are with the slab held still, so by the reduced mass the stretch of a bond to one of its atoms is too low, by up to about half where that atom is much the lighter. The layer is held still too, so the stretch of a heavy atom's bond to one of its light atoms can be several times too low. The layer's copies are spectators, and whatever the equation names is added to them. Every structure has that same count, which stay whole on the slab but are arranged anew, and its energy is taken against the layer alone, as its own search arranged it, which needn't be the lowest way. What is added can squeeze the spectators into the rest of a small cell, which can cost more than on a wide face at this coverage. Only a metal atom that is added, bare or in a complex, may bond to spectators, and not if one of its ligands is their like. Any other bond to one counts as another species, and so as another step. Whether such a layer would form, or last at a process's temperature, isn't tested here. Each reactant and product is at its lowest found, in a cell of its own with the whole layer. But Ru(CO)5* was sought by landing the free molecule, so a lower form may lie behind a barrier. A path may pass through such a form, and the values still count from the given one.", "the_layer_alone_in_rev-vdW-DF2": {"copies_by_their_bonds": {"H to 3 Ru": 16}}, "search": "The learned potential PET-MAD began 18 scans and 40 guesses with the bonds half made, tried tops in 96 further arrangements of the spectators, and refined the lowest. DFT tried 3 of its lowest paths, and a lower one may exist. Moves between sites, of the spectators too, are taken to be faster than the step.", "known_errors": ["Against 15 barriers of small molecules on Ru, Rh, Ir and NiAl, derived from measurements (three are those of functionals that match molecular beams, one of them RPBE), the mean absolute error was 0.41 eV (46% of the mean size) in rev-vdW-DF2, 0.50 (55%) in r²SCAN+rVV10, 0.35 (39%) in optB88-vdW and 0.16 (18%) in RPBE. On average rev-vdW-DF2 put the 7 from the gas 0.56 eV (77%) too low, the 5 splittings on the surface 0.29 eV (31%) too low and the 3 recombinations 0.28 eV (22%) too high. In rev-vdW-DF2, 29 differences between them of over 0.2 eV (0.87 on average) were 58% off, and 86% had the right sign. So rev-vdW-DF2 missed our pass mark (0.2 eV and 25%, with differences under 50% off and 85% right in sign). RPBE met it. Trends between faces are barely tested. No measured case had a halogen, a precursor or a large ligand, or was on Mo or a silicide.", "In all 26 whole reactions that were checked against tabulated enthalpies (of metal halides, carbonyls and RuO₄), all four methods put the way from the gaseous precursor to the film too far uphill, by a mean 1.6 to 1.9 eV a molecule (47% to 57% of the mean size). Their spread doesn't show this error, and how it's shared among the steps is unknown.", "That check is of clean faces. Among spectators only two values were checked, water's binding among O on Ru and CO's barrier to burning among O on Rh (with 0.44 of a layer, against the measured 0.5), and the mean absolute error was 0.18 eV (20% of the mean size) in rev-vdW-DF2, 0.33 (37%) in r²SCAN+rVV10, 0.18 (21%) in optB88-vdW and 0.27 (30%) in RPBE. These are too few for a pass.", "A lower arrangement may exist. A fragment that is no step's reactant has seldom had such a start.", "Of 161 random states and tops on covered faces, a search twice as long from another seed found one lower by over 0.1 eV for 29 (18%), by 1.12 eV at most, and only a higher one for 25. It found one for 1 of the 2 that had none.", "In 14 random cases with no spin in the narrower cells, VASP's r²SCAN+rVV10 gave the saddles' heights over their two ends within 0.008 eV of this program's on average (1.0% of their mean size), and 0.04 eV at worst."], "outcome": "The top is a saddle that was converged on DFT's forces, with a negative curvature along its mode. DFT relaxations from its two sides gave the structures before and after it. Those could stop at 0.05 eV/Å, so either may be a shelf and no true minimum.", "top_above_the_reactants_eV": {"covered": {"r²SCAN+rVV10": 0.46, "optB88-vdW": 0.12, "RPBE": -0.16}, "clean": {"rev-vdW-DF2": 0.04, "r²SCAN+rVV10": 0.08, "optB88-vdW": 0.01, "RPBE": -0.08}}, "top_above_the_free_molecule_eV": {"covered": {"r²SCAN+rVV10": -4.27, "optB88-vdW": -3.62, "RPBE": -1.63, "signs": "agree"}, "clean": {"rev-vdW-DF2": -4.51, "r²SCAN+rVV10": -5.23, "optB88-vdW": -4.31, "RPBE": -2.24}}, "rise_of_the_top_from_the_clean_face_eV": {"r²SCAN+rVV10": 0.96, "optB88-vdW": 0.7, "RPBE": 0.61, "signs": "agree"}, "entrance": "PET-MAD pressed the molecule through the layer onto the slab and lifted it off in several ways, and DFT relaxed only the highest point of the lowest one or two, with the height of its centre held and springs that keep its bonds from stretching far, which can raise it. A point whose layer then moved by over 0.8 Å is passed over, so the easiest way in may be lower. It lay 3.8 Å from the slab, and at -0.30 eV against the free molecule in rev-vdW-DF2. So no clear barrier over the gas was seen, but the potential may hide one further in.", "rates": {"about": "By transition-state theory, at kT/h over the highest in free energy of the top and the two sides, with no tunnelling, diffusion or count of equivalent paths. Where two fragments meet, a constant is per site, and is to be multiplied by both coverages. The adsorbate's atoms vibrate harmonically on a rigid slab, with imaginary modes and those under 50 cm⁻¹ raised to that, which understates the entropy of what is loosely bound. They leave out the layer's own vibrations and the entropy of its arrangements. The products apart have no energy here, so no rise to them is counted.", "°C": [200, 300, 400], "forward": {"rev-vdW-DF2_zero_point_change_to_the_top_eV": -0.02, "rev-vdW-DF2_prefactor_over_the_top_at_300_°C_per_s": "1.2e+14", "log10_rate_constant_per_s": {"rev-vdW-DF2": [11.2, 11.8, 12.2], "r²SCAN+rVV10": [9.2, 10.1, 10.8], "optB88-vdW": [12.9, 13.1, 13.1], "RPBE": [13.0, 13.1, 13.1], "range": [3.8, 3.0, 2.3], "range_without_RPBE": [3.7, 3.0, 2.3]}}, "from_the_gas": {"about": "Of an ideal gas that is trapped at every collision, and then either leaves or takes this step, on 15 sites a nm². It assumes a free way to where the path begins, which may be a ready hole in the layer, so the real chance may be orders of magnitude lower.", "collisions_per_site_and_s_at_10_Pa": [5200.0, 4700.0, 4400.0], "log10_chance_per_collision_if_the_way_in_is_free": {"rev-vdW-DF2": [0.0, 0.0, 0.0], "r²SCAN+rVV10": [0.0, 0.0, 0.0], "optB88-vdW": [0.0, 0.0, 0.0], "RPBE": [0.0, 0.0, 0.0], "range": [0.0, 0.0, 0.0], "range_without_RPBE": [0.0, 0.0, 0.0]}}}, "in_rev-vdW-DF2": {"apart": {"Ru(CO)5*": "Ru to 3 Ru; C to 3 Ru; C to 2 Ru (×2); O to 1 Ru (×2); C to 1 Ru"}, "along_the_path": {"before": {"eV_against_the_top_on_the_structures_mesh": -0.26, "parting_Ru1–O9_Å": 2.22, "bonded": "Ru to 3 Ru; C to 3 Ru (×2); C to 1 Ru"}, "top": {"eV_against_the_top_on_the_structures_mesh": 0.0, "parting_Ru1–O9_Å": 2.88, "bonded": "Ru to 3 Ru; C to 3 Ru; C to 1 Ru; C to 2 Ru"}, "after": {"eV_against_the_top_on_the_structures_mesh": -0.18, "parting_Ru1–O9_Å": 3.73, "bonded": "Ru to 3 Ru; C to 3 Ru (×2); C to 1 Ru"}}, "at_the_top": {"bonds_to_the_slab_Å": {"Ru1–Ru(s)": [2.7, 2.79, 3.01], "C2–Ru(s)": [2.05, 2.08, 2.12], "C6–Ru(s)": [2.04], "C8–Ru(s)": [2.03, 2.03]}, "own_bonds_Å": {"Ru1–O3": 2.33, "C2–O3": 1.23, "Ru1–C4": 1.84, "C4–O5": 1.16, "Ru1–C6": 2.04, "C6–O7": 1.19, "C8–O9": 1.2, "Ru1–C10": 1.92, "C10–O11": 1.15}, "bader_charge_e": -0.92, "bader_charges_e": {"Ru1": 0.74, "C2": 0.47, "O3": -1.06, "C4": 0.94, "O5": -1.09, "C6": 0.72, "O7": -1.1, "C8": 0.6, "O9": -1.08, "C10": 1.01, "O11": -1.07}, "work_function_eV": {"the_layer_alone": 5.28, "with_it": 5.61}, "wavenumbers_cm-1": "92i 44 47 55 69 77 99 110 138 159 187 216 231 283 294 323 352 353 364 370 379 402 406 428 463 491 534 555 1474 1658 1728 1963 2038", "to_the_nearest_spectators_Å": ["C4–H(l) 2.66", "C6–H(l) 3.02", "C2–H(l) 3.10"], "structure_Å": "Ru1 0.00 0.00 2.36; C2 1.03 -2.38 1.37; O3 0.90 -2.14 2.57; C4 -1.71 -0.37 2.96; O5 -2.74 -0.54 3.45; C6 -0.44 1.97 2.05; O7 -0.69 2.90 2.74; C8 2.95 0.28 1.47; O9 2.86 0.23 2.66; C10 0.47 0.40 4.18; O11 0.73 0.68 5.26; Ru(s) -1.67 -0.78 -0.02; Ru(s) -0.32 1.55 0.06; Ru(s) 0.99 -0.79 -0.03; Ru(s) -0.33 -3.17 0.00; Ru(s) 2.38 -3.14 0.02; Ru(s) 2.39 1.57 0.00; Ru(s) 3.79 -0.82 -0.01; H(l) -3.03 -1.60 1.00; H(l) -3.05 3.09 1.02; H(l) 3.72 -3.90 1.06"}}, "notes": ["Where a top lies below the reactants or the products, the barrier is only the rise to the higher of those."], "doubts": ["Some of these results are doubtful; see the notes after them."], "notes_on_the_results": {"doubts": ["Ru(CO)5* has a ligand that touches its Ru only by another atom than the usual C, which is 2.71 Å away.", "In rev-vdW-DF2 1 of 6 starts of Ru(CO)5* didn't stay as they were. The lowest of those became Ru(CO)4* + CO*, 0.09 eV above the given state, which may be short-lived.", "On PET-MAD 14 of 56 starts of Ru(CO)5* broke up, so it may split where it reaches the slab, as most of those starts put it in a ready hole in the layer. Its state is only the lowest that stayed whole.", "Ru(CO)5* on the clean face has a ligand that touches its Ru only by another atom than the usual C, which is 2.73 Å away.", "Ru(CO)5* on the clean face has a ligand that touches its Ru only by another atom than the usual C, which is 2.76 Å away.", "In rev-vdW-DF2 2 of 4 starts of Ru(CO)5* on the clean face didn't stay as they were. The lowest of those became Ru(CO)3* + 2 CO*, 0.07 eV above the given state, which may be short-lived.", "On PET-MAD 85 of 112 starts of Ru(CO)5* on the clean face broke up, so it may split as it lands. Its state is only the lowest that stayed whole."]}, "run_times": ["a search for a fragment's layers with the learned potential PET-MAD (138 atoms): 2,236 s on 16 vCPUs (AMD EPYC).", "anneals by molecular dynamics, and relaxations with a learned potential, and not DFT (116 atoms): 110 s on one shared H100.", "relaxations with a learned potential, and not DFT (116 atoms): 1 s on one shared H100.", "rev-vdW-DF2 relaxation of a slab in our DFT code, 5 runs (116 atoms): 65 to 98 s each on 16 vCPUs (AMD EPYC).", "rev-vdW-DF2 single point on a slab in our DFT code, with a search for lower electronic states, 4 runs (116 to 127 atoms): 39 to 1,660 s each on 16 vCPUs (AMD EPYC, Intel Xeon).", "a search for a fragment's poses with the learned potential PET-MAD (111 atoms): 2,005 s on 16 vCPUs (AMD EPYC).", "a search for a step's saddles with the learned potential PET-MAD, 2 runs (111 to 127 atoms): 1,500 to 3,204 s each on 16 vCPUs (AMD EPYC, Intel Xeon).", "a search for a fragment's poses among spectators with the learned potential PET-MAD (127 atoms): 1,496 s on 16 vCPUs (AMD EPYC).", "rev-vdW-DF2 search for a saddle and its ends in our DFT code, with the learned potential PET-MAD choosing the steps (127 atoms): 5,123 s on 16 vCPUs (Intel Xeon).", "r²SCAN+rVV10 single point on a slab in our DFT code, with a search for lower electronic states, 2 runs (116 to 127 atoms): 365 to 509 s each on 16 vCPUs (AMD EPYC).", "optB88-vdW single point on a slab in our DFT code, with a search for lower electronic states, 2 runs (116 to 127 atoms): 90 to 111 s each on 16 vCPUs (AMD EPYC).", "RPBE single point on a slab in our DFT code, with a search for lower electronic states, 2 runs (116 to 127 atoms): 61 to 263 s each on 16 vCPUs (AMD EPYC, Intel Xeon).", "rev-vdW-DF2 force constants of an adsorbate by finite differences in our DFT code, 2 runs (127 atoms): 1,413 to 2,080 s each on 16 vCPUs (AMD EPYC, Intel Xeon)."]}